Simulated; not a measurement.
{"title": "Infrared bands before and after a step. Ligand exchange on a hydrogen-ended face, on 4H-SiC(0001), with one H on each top Si atom: MoO₂Cl₂ binds at Si–H and loses Cl as HCl", "sort": "ligand exchange on a hydrogen-ended face", "process": "Steps of this sort occur in a precursor's half-cycle of atomic layer deposition. These molecules and this surface are one of many combinations that were calculated for comparison, and need not be a working process.", "equation": "Si–H* + MoO₂Cl₂ → Si–MoO₂Cl* + HCl", "notation": "A star marks what is bound to the surface.", "surface": "4H-SiC(0001), with one H on each top Si atom", "molecules": ["MoO₂Cl₂, dichlorodioxomolybdenum", "HCl, hydrogen chloride"], "series": [{"series": "on several surfaces: MoO₂Cl₂ binds at X–H and loses Cl as HCl", "what_changes": "the surface", "here": "4H-SiC(0001), with one H on each top Si atom"}], "method": {"structures": "The slab was cut from the bulk crystal, with 4 bilayers and an H-capped back. The lowest bilayer and its H are held. The cell has r²SCAN+rVV10's own lattice constants. It ends on a hexagonally stacked bilayer, which is one of this polytype's two sorts of terrace. A learned potential (or in a few steps a rule) proposed the step's product, and r²SCAN+rVV10 in our DFT code relaxed it and the surface before the step. Lower forms may exist. The periodic cell is 10.65 by 10.65 Å at 120°, with about 10 Å of vacuum along z. For this record each method relaxed all but the 36 held atoms again, in that same cell, by our quasi-Newton optimiser on VASP's forces, to 0.015 eV/Å unless a doubt says otherwise.", "dft": "Plane-wave PAW DFT in VASP 6.6.1, with a cutoff of 520 eV, the Γ point alone, Gaussian smearing of 0.01 eV, a dipole correction, and no spin unless a note says so. A value is r²SCAN+rVV10's unless it names another method.", "vibrations": "Each method's force constants are from central differences of its forces, at ±0.03 Å, or ±0.015 Å for an H on C, N, O, F or another H. Only the atoms whose positions are listed move: the added and the reacting groups, some other groups whose bond to H the step stretches, shortens or turns, and some of the atoms that hold them. The others are held in place, and atoms that a translation of the slab relates share their constants.", "bands": "A band gathers nearby modes with one assignment, and gives their summed intensity and their mean wavenumber, weighted by the intensities of r²SCAN+rVV10's modes. Another method's modes, and those with every moving H replaced by D, are matched by overlap, and left out where that is poor. Modes under 300 cm⁻¹ aren't given, nor the slab's own, nor most that are dark because like groups move out of phase. A band's coupling is the kinetic energy that the held neighbours would have as free masses, as a share of its own. It's stated from 4%, where the band is less sure, and the band is left out from 8%, or from 30% for a ligand's own motion. Some that are given still lie among the slab's own phonons, and would mix with them.", "assignments": "Our code makes the assignments, by each bond's share of the potential energy and the bends' kinetic energies. Shares are rough for bends, and for bonds in a ring or a bridge, so a name with a share under half is unsure too. “On” lists a group's bonded neighbours, and a dash says nothing of a bond's order. Symmetric and antisymmetric compare a bridge's bonds to like atoms, and otherwise the like bonds of the atom that is named first. A skeletal bend changes the directions of the named atom's bonds to heavy atoms. Its share is scaled down above 1100 cm⁻¹, where such motion is mostly recoil. A force constant is the Cartesian one between the bond's two atoms, along the bond, and not a valence one.", "intensities": "An intensity is the usual double-harmonic one, per mole of cells, for only the named directions of the field. The normal one is from the slope of the whole cell's dipole, so it includes the slab's screening, and is that for a field in the vacuum. That slope is found from the forces in fields of ±0.1 V/Å. The in-plane one sums both directions, from PBEsol's Born charges by perturbation theory, with no dipole correction. These are rough on so few k-points, and what their sum misses zero by is taken off the slab's own heavy atoms. ", "anharmonicity": "“With anharmonicity” is an estimate for stretches of H, which takes each bond as a Morse oscillator whose exponent is from DFT's forces at ±0.06 Å, with one exponent for all of a carbon's H. It's rough for hydrogen-bonded groups."}, "known_errors": ["Against 31 measured bands of groups on semiconductors, r²SCAN+rVV10's wavenumbers (with anharmonicity for stretches of H, and otherwise harmonic) are a median 0.6% off, or 12 cm⁻¹, with 12 too high. 30 are within 6%, and the worst is 7% off. Of 23 differences of 20 cm⁻¹ or more between like bands, 23 have the right sign, and their median error is 30%. That passed our marks, which were a median of 2.5%, nine in ten within 6%, four signs in five, and differences to 50%.", "Intensities weren't checked on surfaces. In 21 measured bands of 8 small gases, r²SCAN+rVV10's are a median 18% off, and lie between 0.7 and 1.6 times the measured ones, which are themselves unsure by 10 to 20%.", "On 10 structures, letting one more shell of atoms move moved the bands above 1200 cm⁻¹ by a median of under 0.1% (at most 0.9%), and moved or split the lower ones by a median 0.7% (at most 7.4%). The former's intensities of over 10 km/mol changed by a median of under 1% (at most 87%).", "On 10 structures, a cutoff of 800 eV with finer grids (or on a metal a finer k-mesh and semicore shells) moved the bands above 1200 cm⁻¹ by a median 0.4% (at most 0.9%), and moved or split the lower ones by a median 0.2% (at most 2.1%). The former's intensities of over 10 km/mol changed by a median 3% (at most 25%).", "Wavenumbers are unscaled, and are for this one structure at rest, with its periodic images moving in phase. Overtones, Fermi resonances, line widths, temperature, other conformers and sites, and coupling to groups that are held are all left out."], "before_the_step": {"moving_atoms": "Si₅H₅", "modes_given": "15 of 30", "bands": [{"assignment": "Si–H stretch of SiH on three C", "at": "Si85 Si91 Si92 Si94 Si95", "modes": 5, "harmonic_per_cm": {"r²SCAN+rVV10": 2189, "rev-vdW-DF2": 2119, "PBEsol": 2120}, "range_per_cm": [2174, 2189], "with_anharmonicity_per_cm": 2113, "harmonic_with_D_per_cm": 1575, "in_plane_intensity_km_per_mol": {"PBEsol": 0.0}, "bond_Å": {"r²SCAN+rVV10": 1.49, "rev-vdW-DF2": 1.502, "PBEsol": 1.505}, "force_constant_eV_per_Å2": 15.8}, {"assignment": "bend of SiH on three C", "at": "Si85 Si91 Si92 Si94 Si95", "modes": 10, "harmonic_per_cm": {"r²SCAN+rVV10": 782, "rev-vdW-DF2": 754, "PBEsol": 733}, "range_per_cm": [771, 816], "harmonic_with_D_per_cm": 579, "normal_intensity_km_per_mol": {"r²SCAN+rVV10": 0.0, "rev-vdW-DF2": 0.0, "PBEsol": 0.0}}], "agreement": "rev-vdW-DF2's wavenumbers lie a mean 3.4% below r²SCAN+rVV10's. PBEsol's wavenumbers lie a mean 4.7% below r²SCAN+rVV10's.", "positions_Å": "Si85 -2.66 4.61 14.02; Si91 -7.99 4.61 14.02; Si92 -7.99 7.69 14.02; Si94 -5.33 3.07 14.02; Si95 -5.33 6.15 14.02; H109 -2.66 4.61 15.51; H115 -7.99 4.61 15.51; H116 -7.99 7.69 15.51; H118 -5.33 3.07 15.51; H119 -5.33 6.15 15.51"}, "after_the_step": {"moving_atoms": "MoSi₅H₄O₂Cl", "modes_given": "15 of 39", "bands": [{"assignment": "Si–H stretch of SiH on three C", "at": "Si85 Si91 Si92 Si94", "modes": 4, "harmonic_per_cm": {"r²SCAN+rVV10": 2221, "rev-vdW-DF2": 2149, "PBEsol": 2140}, "range_per_cm": [2214, 2225], "by_field_per_cm": {"normal": 2222, "in_plane": 2216}, "with_anharmonicity_per_cm": 2146, "harmonic_with_D_per_cm": 1597, "bond_Å": {"r²SCAN+rVV10": 1.484, "rev-vdW-DF2": 1.496, "PBEsol": 1.5}, "force_constant_eV_per_Å2": 16.3}, {"assignment": "symmetric Mo–O stretch of O on Mo", "at": "O122 O123", "modes": 1, "harmonic_per_cm": {"r²SCAN+rVV10": 1028, "rev-vdW-DF2": 994, "PBEsol": 1012}, "harmonic_with_D_per_cm": 1028, "bond_Å": {"r²SCAN+rVV10": 1.68, "rev-vdW-DF2": 1.692, "PBEsol": 1.683}, "force_constant_eV_per_Å2": 50.2}, {"assignment": "antisymmetric Mo–O stretch of O on Mo", "at": "O122 O123", "modes": 1, "harmonic_per_cm": {"r²SCAN+rVV10": 986, "rev-vdW-DF2": 959, "PBEsol": 974}, "harmonic_with_D_per_cm": 986, "normal_intensity_km_per_mol": {"r²SCAN+rVV10": 0.0, "rev-vdW-DF2": 0.0, "PBEsol": 0.0}, "bond_Å": {"r²SCAN+rVV10": 1.68, "rev-vdW-DF2": 1.692, "PBEsol": 1.683}, "force_constant_eV_per_Å2": 50.2}, {"assignment": "bend of SiH on three C", "at": "Si85 Si91 Si92 Si94", "coupling_percent": 4, "modes": 8, "harmonic_per_cm": {"r²SCAN+rVV10": 794, "rev-vdW-DF2": 764, "PBEsol": 743}, "range_per_cm": [766, 828], "harmonic_with_D_per_cm": 595, "normal_intensity_km_per_mol": {"r²SCAN+rVV10": 0.6, "rev-vdW-DF2": 0.5, "PBEsol": 0.4}}, {"assignment": "skeletal bend at Mo on Cl, two O and Si", "at": "Mo121", "mixed_with": "Mo–Cl stretch of Cl on Mo (16%)", "modes": 1, "harmonic_per_cm": {"r²SCAN+rVV10": 345, "rev-vdW-DF2": 333, "PBEsol": 338}, "harmonic_with_D_per_cm": 344}], "strongest_left_out_for_their_coupling": ["Mo–Cl stretch of Cl on Mo"], "agreement": "rev-vdW-DF2's wavenumbers lie a mean 3.3% below r²SCAN+rVV10's, and it agrees on the order of 2 of 2 pairs of bands 20 to 200 cm⁻¹ apart. PBEsol's wavenumbers lie a mean 3.0% below r²SCAN+rVV10's, and it agrees on the order of 2 of 2 pairs of bands 20 to 200 cm⁻¹ apart.", "positions_Å": "Si85 -2.65 4.61 14.02; Si91 -8.00 4.60 14.03; Si92 -8.00 7.70 14.02; Si94 -5.33 3.06 14.03; Si95 -5.32 6.17 14.07; H109 -2.60 4.61 15.50; H115 -8.04 4.57 15.52; H116 -8.02 7.74 15.50; H118 -5.34 3.01 15.52; Mo121 -5.24 6.29 16.76; O122 -6.88 6.17 17.12; O123 -4.53 4.81 17.12; Cl124 -4.27 7.98 17.91"}, "difference_spectrum": {"about": "r²SCAN+rVV10's harmonic spectrum of the moving groups alone, after the step less before, for a field along the normal, with Gaussian lines 20 cm⁻¹ wide at half height. These are its largest peaks above 1090 cm⁻¹ that come from the bands given, each as the km/mol of one line of the same height. A band that only shifts makes a loss beside a gain, though one of the two can be too low or too weak to be listed. Gases aren't included. Nor are any groups that were held, whose intensities can change by as much or more, as an adsorbate screens or turns them.", "peaks": [{"per_cm": 2223, "mostly": "Si–H stretch of SiH on three C"}, {"per_cm": 2189, "mostly": "Si–H stretch of SiH on three C"}], "held_groups": "By PBEsol's forces in fields of ±0.1 V/Å, and with each bond as a local mode, the held bonds' stretches' summed normal intensity goes from 87 to 58 km/mol for 7 Si–H."}, "run_times": ["r²SCAN+rVV10 relaxation in VASP, after a rough warm-up in PBEsol (120 atoms): 698 s on 16 vCPUs (AMD EPYC).", "r²SCAN+rVV10 force constants and dipole derivatives by finite differences in VASP, after a rough warm-up in PBEsol (120 atoms): 2,609 s on 16 vCPUs (AMD EPYC).", "r²SCAN+rVV10 forces in two fields along the normal in VASP, after a rough warm-up in PBEsol (120 atoms): 795 s on 16 vCPUs (Intel Xeon).", "rev-vdW-DF2 relaxation in VASP, after a rough warm-up in PBEsol, 2 runs (120 to 123 atoms): 415 to 625 s each on 16 vCPUs (AMD EPYC).", "rev-vdW-DF2 force constants and dipole derivatives by finite differences in VASP, after a rough warm-up in PBEsol, 3 runs (120 to 123 atoms): 1,324 to 6,400 s each on 16 vCPUs (AMD EPYC, Intel Xeon).", "rev-vdW-DF2 forces in two fields along the normal in VASP, after a rough warm-up in PBEsol, 2 runs (120 to 123 atoms): 404 to 415 s each on 16 vCPUs (AMD EPYC).", "PBEsol relaxation in VASP, after a rough warm-up in PBEsol, 2 runs (120 to 123 atoms): 147 to 252 s each on 16 vCPUs (AMD EPYC, Intel Xeon).", "PBEsol force constants and dipole derivatives by finite differences in VASP, after a rough warm-up in PBEsol, 3 runs (120 to 123 atoms): 800 to 3,691 s each on 16 vCPUs (AMD EPYC, Intel Xeon).", "PBEsol Born charges by perturbation theory in VASP, after a rough warm-up in PBEsol, 2 runs (120 to 123 atoms): 1,477 to 8,356 s each on 16 vCPUs (AMD EPYC).", "PBEsol forces in two fields along the normal in VASP, after a rough warm-up in PBEsol, 2 runs (120 to 123 atoms): 245 to 298 s each on 16 vCPUs (AMD EPYC).", "r²SCAN+rVV10 relaxation in VASP, after a rough warm-up in PBEsol (123 atoms): 406 s on 32 vCPUs (AMD EPYC).", "r²SCAN+rVV10 force constants and dipole derivatives by finite differences in VASP, after a rough warm-up in PBEsol, 2 runs (123 atoms): 4,952 to 7,591 s each on 32 vCPUs (AMD EPYC, Intel Xeon).", "r²SCAN+rVV10 forces in two fields along the normal in VASP, after a rough warm-up in PBEsol (123 atoms): 518 s on 32 vCPUs (AMD EPYC)."]}